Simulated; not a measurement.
{"formula": "CuAg12Au3", "space_group": "P4/mmm", "property": "plasma frequency and Fermi velocity", "method": {"name": "r²SCAN", "program": "The DFT code and BoltzTraP2 26.3.1", "known_error": "In our tests on 28 metals, its plasma frequencies missed the measured ones by 13% in the median and were mostly too high, most of all in the magnets Fe and FeSn, at 1.7 and 2.6 times the measured."}, "notes": ["BoltzTraP2 interpolated the bands from 9537 irreducible k-points. The sums over the Fermi surface are at 300 K, without spin–orbit coupling. The plasma frequency is Drude's, unscreened. All electrons are taken to have one mean free path λ, which isn't calculated. Correlations that make electrons heavier are left out."], "structure": {"cell": {"a": 4.085, "c": 16.267}, "sites": [["Cu", "1a", 0, 0, 0], ["Ag", "1c", 0.5, 0.5, 0], ["Ag", "1d", 0.5, 0.5, 0.5], ["Ag", "2h", 0.5, 0.5, 0.2456], ["Ag", "4i", 0, 0.5, 0.1183], ["Ag", "4i", 0, 0.5, 0.3728], ["Au", "1b", 0, 0, 0.5], ["Au", "2g", 0, 0, 0.2457]], "relaxed_in": "r²SCAN", "starting_structure": "a calculated one from the Alexandria database"}, "values": {"plasma_frequency_eV": 7.9, "rms_fermi_velocity_1e5_m_per_s": 12.6, "resistivity_times_mean_free_path_1e-16_ohm_m2": 10.3, "lowest_plasma_frequency_eV": 7.89, "highest_plasma_frequency_eV": 7.92, "resistivity_times_mean_free_path_along_best_axis_1e-16_ohm_m2": 10.1, "resistivity_times_mean_free_path_along_worst_axis_1e-16_ohm_m2": 10.3}, "ground_state": {"method": "r²SCAN", "program": "dft", "energy_above_hull_meV_per_atom": 26, "magnetic_order": "none"}, "notes_on_the_results": {"notes": ["The plasma frequency is 7.89 eV in the ab plane and 7.92 along c, with a root mean square of 7.90. On their own k-mesh, these sums have 0.26 states per eV and atom at the Fermi level.", "The resistivity times λ is 10.3 × 10⁻¹⁶ Ω m² in the ab plane and 10.1 along c, with a harmonic mean of 10.3."]}, "run_times": {"this_property": ["r²SCAN single point with band energies, 41 runs (16 atoms, 196 k-points): from 22 s (bands at 40 k-points) to 1.7 min (bands at 320 k-points) on 16 vCPUs, summing to 38 min.", "BoltzTraP2, band interpolation and Boltzmann transport, 5 runs (16 atoms, 12 bands): from 22 s (525 irreducible k-points) to 35 s (40 irreducible k-points) on 4 vCPUs (AMD EPYC), summing to 2.4 min.", "BoltzTraP2, band interpolation and Boltzmann transport, 2 runs (16 atoms, 12 bands): 72 s (3,570 irreducible k-points) and 7.9 min (9,537 irreducible k-points) on 32 vCPUs.", "Together these used 15 vCPU-hours."]}}